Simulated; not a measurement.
{"formula": "Sc3Ni2In4", "space_group": "P-6", "property": "orbital make-up of the electronic states", "method": {"name": "r²SCAN, with Löwdin's projections of the states", "program": "our DFT code", "known_error": "In our tests on 61 crystals, our DFT code and VASP agreed within 0.05 eV on a centre and 1 point on a share nine times in ten, but another choice of orbitals often changes a share by 10 to 60% of itself, and typically moves a centre by 0.1 eV, or by 0.3 for an early metal's d and 0.7 for a metal's p."}, "notes": ["Our DFT code projects the states on free atoms' orbitals, made orthogonal by Löwdin's method, and our own script averages over energy, so counts and shares are approximate.", "A shell's centre is the mean energy of the middle 80% of its filled states, over all its element's atoms, and its marks are the means around their 10% and 90% points. Its count includes its share of the bonds, so a formally empty shell has one too.", "Energies are from the Fermi level, and states are counted down to −12 eV, or −17 for Sc 3d, In 5s and In 5p. A shell may have gaps between its marks, so its centre is a mean and needn't be a level. Weight in a distant band can pull a mark far out, and the centre too.", "Densities of states are of both spins, and are converged to about 5%, except beside narrow peaks and in dips. Those at the Fermi level are averaged over about 0.1 eV, so beside a steep edge they take in its tail.", "The rest of the states lies in shells that aren't named, such as most elements' outer s, or in no orbital, as between the atoms. Most metals' empty p shells aren't projected on, so their neighbours' counts and shares take in part of that weight.", "The d shell of Sc is wide enough to take in part of the neighbours' states, so its weight in the filled states and at the Fermi level can be too high.", "These states are calculated without spin–orbit coupling, which would split In 5p."], "values": {"filled_shells": {"Sc 3d": {"electrons_per_atom": 1.9, "centre_eV": -1.88, "lower_mark_eV": -4.9, "upper_mark_eV": -0.4}, "Ni 3d": {"electrons_per_atom": 8.9, "centre_eV": -2.0, "lower_mark_eV": -2.8, "upper_mark_eV": -1.2}, "In 5s": {"electrons_per_atom": 1.1, "centre_eV": -6.17, "lower_mark_eV": -8.6, "upper_mark_eV": -2.6}, "In 5p": {"electrons_per_atom": 2.4, "centre_eV": -2.96, "lower_mark_eV": -6.8, "upper_mark_eV": -0.7}}, "states_at_the_fermi_level_per_eV_per_atom": 0.26, "mean_states_per_eV_per_atom_in_ranges_from_the_fermi_level": {"−1.5 to 0 eV": 0.67, "−0.3 to 0 eV": 0.34, "0 to 0.3 eV": 0.3, "0 to 1.5 eV": 0.64}, "shares_at_the_fermi_level_percent": {"Sc 3d": 48, "In 5p": 24, "Ni 3d": 17, "In 5s": 2, "the rest": 9}, "states_at_the_fermi_level_per_eV_per_atom_of_its_element": {"Sc 3d": 0.38, "Ni 3d": 0.2, "In 5s": 0.013, "In 5p": 0.14}}, "structure": {"cell": {"a": 7.549, "c": 3.499}, "sites": [["Sc", "3j", 0.0405, 0.4195, 0], ["Ni", "1a", 0, 0, 0], ["Ni", "1d", "1/3", "2/3", 0.5], ["In", "1f", "2/3", "1/3", 0.5], ["In", "3k", 0.0024, 0.7444, 0.5]], "relaxed_in": "r²SCAN", "starting_structure": "a calculated one, made by putting other elements into a structure from the Materials Project or the Crystallography Open Database and relaxing it with the learned potential PET-OMat"}, "ground_state": {"method": "r²SCAN", "program": "our DFT code", "energy_above_hull_meV_per_atom": 0, "magnetic_order": "none"}, "notes_on_the_results": {"notes": ["Within 1.5 eV of the Fermi level the density of states, per eV and atom and averaged over about 0.1 eV, is highest (0.99) at +1.40 eV. Within 1.5 eV of the Fermi level it is lowest (0.26) at +0.05 eV."]}, "run_times": {"this_property": ["Our DFT code, r²SCAN single point with density of states (9 atoms, 360 k-points, 1,900-point k-mesh for the density of states): 34 s on 16 vCPUs (AMD EPYC)."]}}